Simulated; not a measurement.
{"formula": "SrMn2P2", "space_group": "I4/mmm", "property": "lattice thermal conductivity", "of": {"temperature_K": 300}, "method": {"name": "the phonons' Boltzmann equation with three-phonon, four-phonon and isotope scattering but none by spins, and wave-like tunnelling between branches, on forces from r²SCAN", "program": "The DFT code, phono3py 4.13 and FourPhonon 1.3, with our own scripts for the force constants", "known_error": "In our test of r²SCAN near 300 K on 44 crystals that are bonded in three dimensions, it lay typically 13% above single crystals' measured values and 50% above polycrystals', and one in ten was off by a factor of 2. None of those was a metal or a magnet, or held hydrogen."}, "notes": ["The crystal is taken as perfectly ordered, and any mixing of its elements on one kind of site, as in a solid solution, would usually lower the conductivity, and greatly if their masses differ widely.", "The conductivity is a mean over directions, for the perfect lattice as it is at 0 K, whether or not that survives to this temperature.", "The force constants were fitted to the forces in 102 randomly displaced supercells, with Born charges found by perturbation theory with PBEsol+U, on the crystal as relaxed in that, with a U of 3.9 eV on Mn.", "The forces are those of the antiferromagnetic state that was calculated, at 0 K. Heat that the spins carry is left out, and so is their scattering of phonons. That scattering would lower the lattice's part, above all where the spins are disordered. In our test at 300 K, MnF₂, MnO and MnTe, and NiO and Fe₂O₃ with a U, came out at 0.7 to 1.4 times their measured conductivities, but Cr₂O₃ at 3.4 times.", "The strongest bonds set the cubic forces' share, which says little of a loosely held atom.", "The carriers' medians are weighted by the heat that each mode carries, and that of the free path needn't be the product of the other two. These medians follow whichever modes still carry the heat, so more scattering can raise them.", "The carriers' speed along a direction is only its part that way, and the figures that name no direction are of the mean.", "Branches are counted from the lowest at each wavevector.", "The phonons' mesh has 2,890 wavevectors, and a listed mode's share of the heat is that of all its equivalent wavevectors together. The modes nearest Γ also stand for the longer waves that the mesh misses, so their shares, and those of the lowest frequencies, depend on the mesh.", "Tunnelling between branches is in the conductivity, and is left out of the shares of the heat and of the medians.", "The grains' walls are taken to scatter every phonon. The values by axis within one grain include tunnelling.", "The heat capacity and the diffusivity too are the vibrations' alone.", "Wavevectors q are in the reciprocal axes of the conventional cell.", "The remaining notes are on the crystal's structure and ground state.", "r²SCAN can choose the wrong magnetic order, or give one to a crystal that really has none."], "caution": "The crystal's structure or ground state is in some doubt; see the notes after the results.", "values": {"conductivity_W_per_m_K": 5.3, "conductivity_by_axis_W_per_m_K": {"a": 6.5, "b": 6.5, "c": 2.9}, "isotopically_pure_conductivity_W_per_m_K": 5.3, "conductivity_in_100_nm_grains_W_per_m_K": 3.9, "conductivity_by_axis_within_one_100_nm_grain_W_per_m_K": {"a": 4.9, "b": 4.9, "c": 2.0}, "frequency_below_which_heat_is_carried_in_100_nm_grains_cm-1": {"50%": 81, "90%": 175}, "percent_of_heat_by_the_lowest_three_branches_in_100_nm_grains": 57, "lattice_thermal_diffusivity_mm2_per_s": 2.7, "isochoric_heat_capacity_MJ_per_m3_K": 1.93, "heat_carriers": {"median_free_path_nm": 17, "median_speed_km_per_s": 2.5, "median_lifetime_ps": 7.0, "percent_of_heat_capacity_that_carries_half_the_heat": 2.5}, "heat_carriers_along_the_best_direction": {"median_speed_km_per_s": 1.9, "median_lifetime_ps": 6.0, "percent_of_heat_capacity_that_carries_half_the_heat": 2.0}, "heat_carriers_along_the_worst_direction": {"median_speed_km_per_s": 1.9, "median_lifetime_ps": 11, "percent_of_heat_capacity_that_carries_half_the_heat": 0.48}, "frequency_below_which_heat_is_carried_cm-1": {"50%": 69, "90%": 159}, "percent_of_heat_by_frequency_cm-1": {"0 to 20": 2, "20 to 40": 20, "40 to 60": 21, "60 to 80": 17, "80 to 100": 12, "100 to 120": 8, "120 to 140": 6, "140 to 160": 4, "160 to 180": 3, "180 to 200": 2, "over 200": 4}, "percent_of_heat_by_branch": {"1": 11, "2": 30, "3": 25, "4": 6, "5": 7, "6": 9, "7 to 15": 11}, "modes_that_carry_the_most_heat": [{"branch": 3, "at": "q = (1/17, 0, 0)", "equivalent_wavevectors": 4, "frequency_cm-1": 27, "speed_km_per_s": 5.4, "lifetime_ps": 80, "percent_of_heat": 4.9}, {"branch": 2, "at": "q = (1/17, 0, 1/5)", "equivalent_wavevectors": 8, "frequency_cm-1": 21, "speed_km_per_s": 2.9, "lifetime_ps": 76, "percent_of_heat": 2.5}, {"branch": 3, "at": "q = (2/17, 0, 0)", "equivalent_wavevectors": 4, "frequency_cm-1": 53, "speed_km_per_s": 5.0, "lifetime_ps": 51, "percent_of_heat": 2.0}, {"branch": 2, "at": "q = (1/17, 1/17, 0)", "equivalent_wavevectors": 4, "frequency_cm-1": 25, "speed_km_per_s": 3.5, "lifetime_ps": 75, "percent_of_heat": 1.7}, {"branch": 3, "at": "q = (0, 0, 1/5)", "equivalent_wavevectors": 2, "frequency_cm-1": 24, "speed_km_per_s": 4.4, "lifetime_ps": 70, "percent_of_heat": 1.6}, {"branch": 3, "at": "q = (1/17, 1/17, 0)", "equivalent_wavevectors": 4, "frequency_cm-1": 35, "speed_km_per_s": 4.9, "lifetime_ps": 32, "percent_of_heat": 1.4}, {"branch": 2, "at": "q = (1/17, 0, 0)", "equivalent_wavevectors": 4, "frequency_cm-1": 15, "speed_km_per_s": 3.0, "lifetime_ps": 72, "percent_of_heat": 1.4}, {"branch": 3, "at": "q = (2/17, 1/17, 1/5)", "equivalent_wavevectors": 16, "frequency_cm-1": 58, "speed_km_per_s": 4.5, "lifetime_ps": 12, "percent_of_heat": 1.4}], "heat_capacity_weighted_anharmonic_linewidth_percent_of_frequency": 1.2, "cubic_forces_at_classical_thermal_displacements_percent_of_harmonic": 20, "four_phonon_percent_of_heat_carrying_phonons_scattering": 14, "tunnelling_percent_of_conductivity": 2}, "structure": {"cell": {"a": 3.967, "c": 12.556}, "sites": [["Sr", "2a", 0, 0, 0], ["Mn", "4d", 0, 0.5, 0.25], ["P", "4e", 0, 0, 0.3605]], "relaxed_in": "r²SCAN", "starting_structure": "a calculated one from the Open Quantum Materials Database"}, "ground_state": {"method": "r²SCAN", "program": "dft", "energy_above_hull_meV_per_atom": 0, "magnetic_order": "antiferromagnetic"}, "notes_on_the_results": {"notes": ["The conductivity would be 21% higher without four-phonon scattering, and 6% lower in the relaxation-time approximation.", "Our own correction for the longest sound waves, which phono3py's mesh samples poorly, gives 7% of the conductivity.", "By the fitted force constants, the lowest optical mode at Γ is 82 cm⁻¹, moving the atoms mostly perpendicular to c, with 66% of its kinetic energy on Sr and 24% on Mn; and the lowest mode of the waves that double the cell, at the zone-boundary point q = (0, 0, 1), is 41 cm⁻¹, moving the atoms mostly perpendicular to c, with 66% of its kinetic energy on Mn and 34% on P. A mode can be low because its atoms are heavy, so these shares needn't show which atom is held most loosely.", "A separate calculation of its harmonic spectrum, by frozen waves, found no imaginary mode at its own wavevectors.", "The remaining notes are on the crystal's structure and ground state.", "Without a U, the gap in r²SCAN of a compound with moments on an open d shell can be several times too narrow."]}, "run_times": {"this_property": ["Drawing of randomly displaced supercells: 1 s on 4 vCPUs (Intel Xeon).", "r²SCAN single point, 106 runs (spin-polarised): from 15 s (20 atoms, 36 k-points) to 84 s (30 atoms, 80 k-points) on 16 vCPUs, summing to 57 min.", "PBEsol+U single point, 3 runs (5 atoms, spin-polarised): from 10 s (100 k-points) to 12 s (400 k-points) on 4 vCPUs (AMD EPYC), summing to 34 s.", "PBEsol+U relaxation (5 atoms, 200 k-points, spin-polarised, 5 steps): 18 s on 4 vCPUs (AMD EPYC).", "PBEsol+U single point with band energies, 2 runs (5 atoms, 400 k-points, spin-polarised): 8 s (bands at 28 k-points) and 19 s (bands at 128 k-points) on 4 vCPUs (AMD EPYC).", "PBEsol+U DFPT permittivity and Born charges with their ground state (5 atoms, 243 k-points, 864-point k-mesh for the field's response in a reduced basis, 4,000-point k-mesh for the sum of the electric susceptibility, spin-polarised): 2.3 min on 16 vCPUs (AMD EPYC).", "phono3py and FourPhonon, phonon Boltzmann transport with three-phonon scattering and randomly sampled four-phonon processes, after a fit of force constants to given forces (5 atoms, 2,890 three-phonon q-points): 2.7 min on 16 vCPUs (AMD EPYC).", "Together these used 17 vCPU-hours."]}}